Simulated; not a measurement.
{"formula": "C5H8O5Zn", "space_group": "P2_1/c", "property": "orbital make-up of the electronic states", "method": {"name": "r²SCAN+rVV10, with Löwdin's projections of the states", "program": "our DFT code", "known_error": "In our tests on 61 crystals, our DFT code and VASP agreed within 0.05 eV on a centre and 1 point on a share nine times in ten, but another choice of orbitals often changes a share by 10 to 60% of itself, and typically moves a centre by 0.1 eV, or by 0.3 for an early metal's d and 0.7 for a metal's p."}, "notes": ["Our DFT code projects the states on free atoms' orbitals, made orthogonal by Löwdin's method, and our own script averages over energy, so counts and shares are approximate.", "A shell's centre is the mean energy of the middle 80% of its filled states, over all its element's atoms, and its marks are the means around their 10% and 90% points. Its count includes its share of the bonds, so a formally empty shell has one too.", "In our tests against measurement (in arXiv:1505.05245 and arXiv:2007.11150), r²SCAN put the d states of Zn and Cd 1.6 to 3.2 eV too high.", "Energies are from the valence-band top, and states are counted down to −12 eV, or −17 for Zn 3d. A shell may have gaps between its marks, so its centre is a mean and needn't be a level. Weight in a distant band can pull a mark far out, and the centre too.", "The shares of the highest filled and the lowest empty state are means over any states that are degenerate with them. Those within 0.3 eV can differ, since a flatter band nearby can outweigh that state.", "The rest of the states lies in shells that aren't named, such as most elements' outer s, or in no orbital, as between the atoms. Most metals' empty p shells aren't projected on, so their neighbours' counts and shares take in part of that weight.", "The remaining notes are on the crystal's structure and ground state.", "The gap in r²SCAN+rVV10 is typically 20 to 30% too narrow, by our tests."], "caution": "Some of these results are doubtful; see the notes after them.", "structure": {"cell": {"a": 8.482, "b": 8.509, "c": 9.413, "beta": 102.14}, "sites": [["Zn", "4e", 0.1369, 0.1531, 0.3575], ["H", "4e", 0.166, 0.5667, 0.0636], ["H", "4e", 0.2131, 0.1086, 0.6204], ["H", "4e", 0.2167, 0.6589, 0.4071], ["H", "4e", 0.3511, 0.7219, 0.0328], ["H", "4e", 0.4013, 0.5123, 0.8528], ["H", "4e", 0.4209, 0.6036, 0.4674], ["H", "4e", 0.4488, 0.6976, 0.7874], ["H", "4e", 0.4708, 0.026, 0.7734], ["C", "4e", 0.1288, 0.6335, 0.6746], ["C", "4e", 0.2472, 0.1076, 0.0861], ["C", "4e", 0.2782, 0.5662, 0.627], ["C", "4e", 0.3179, 0.6578, 0.5002], ["C", "4e", 0.4225, 0.5751, 0.7576], ["O", "4e", 0.0614, 0.5594, 0.7599], ["O", "4e", 0.0796, 0.7318, 0.1249], ["O", "4e", 0.2164, 0.0319, 0.5426], ["O", "4e", 0.2234, 0.203, 0.184], ["O", "4e", 0.2512, 0.1496, 0.9598]], "relaxed_in": "r²SCAN+rVV10", "starting_structure": "a measured one from the Crystallography Open Database"}, "values": {"filled_shells": {"Zn 3d": {"electrons_per_atom": 10.0, "centre_eV": -3.97, "lower_mark_eV": -5.7, "upper_mark_eV": -2.2}, "H 1s": {"electrons_per_atom": 0.7, "centre_eV": -5.34, "lower_mark_eV": -11.3, "upper_mark_eV": -2.3}, "C 2p": {"electrons_per_atom": 2.6, "centre_eV": -4.53, "lower_mark_eV": -8.9, "upper_mark_eV": -1.9}, "O 2p": {"electrons_per_atom": 4.8, "centre_eV": -3.53, "lower_mark_eV": -7.7, "upper_mark_eV": -0.7}}, "shares_within_0.3_eV_of_the_valence_band_top_percent": {"O 2p": 75, "Zn 3d": 13, "C 2p": 8, "H 1s": 2, "the rest": 3}, "shares_within_0.3_eV_of_the_conduction_band_bottom_percent": {"C 2p": 52, "O 2p": 34, "H 1s": 1, "the rest": 12}, "shares_of_the_highest_filled_state_percent": {"O 2p": 73, "Zn 3d": 12, "C 2p": 10, "H 1s": 2, "the rest": 3}, "shares_of_the_lowest_empty_state_percent": {"C 2p": 50, "O 2p": 32, "H 1s": 1, "the rest": 17}}, "ground_state": {"method": "r²SCAN+rVV10", "program": "our DFT code", "energy_above_hull_meV_per_atom": 95, "magnetic_order": "none"}, "notes_on_the_results": {"notes": ["What a shell has below the lowest energy that is counted, as in the 2s bands of N, O and F, is left out, so its count can be short. That limit may run through a band here, so the marks and centres of H 1s may depend on it."]}, "run_times": {"this_property": ["Our DFT code, r²SCAN+rVV10 single point with density of states (76 atoms, 3×3×3 k-mesh, 294-point k-mesh for the density of states): 97 s on 16 vCPUs (AMD EPYC)."]}}